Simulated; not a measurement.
{"material": "Pm-3m LiTl(110) on C2/m NbTe₂(20-1)", "family": "joints between two conductors", "design": {"substrate": "NbTe2", "film": "LiTl", "fit": 1}, "method": "One abrupt interface between two stoichiometric slabs in vacuum, at 0 K, with the film strained to the substrate. Indices are on the axes of each space group's standard setting. Each crystal was relaxed beforehand in r²SCAN+rVV10 in VASP. The learned potential PET-MAD ranked its faces and endings, and with D3 chose the arrangement, and but for magnetic metals and some other magnets set the film's thinning and inner displacements and each slab's far face, which DFT holds as they are. r²SCAN+rVV10 in our DFT code (PAW, 480 eV, dipole correction) relaxed up to 6 Å on each side of the interface, and the same atoms of each slab alone, for up to three pairs of endings. The values are those of the pair with the highest work of separation less the cost of its two cuts, which is the potential's less what the bare slabs gain in DFT.", "check_against_measurements": {"summary": "The works were compared with published values for 30 pairs. The 6 pairs of solid elements, whose values rest on estimated surface energies, were 0.27 J/m² off (root mean square), but the 24 of a metal on a carbide, nitride or boride, mostly measured as liquid drops and then raised by 28% (the median by which the solid metals' calculated surface energies exceed their liquids' measured surface tensions), were 1.3 J/m² too high on average, and their differences hardly beat predicting none (1.15 against 1.26 J/m²). The work functions of 41 faces, nearly all of elements, were 0.31 eV off, and 0.11 eV too low on average. Works between other compounds, and the distance, are unchecked. About a fifth of the library was added after this comparison: most of its magnets, ordered alloys and semimetals, every crystal of over 24 atoms, and those with Pr, Nd or a noble gas.", "properties": {"work of separation": {"bar": "missed, with an error in a change of 1.18 J/m², against a bar of 0.45 and 1.44 for predicting no change", "least_change_taken_as_resolved": "1.45 J/m²"}, "contact potential": {"bar": "missed, with an error in a change of 0.41 eV, against a bar of 0.30 and 0.82 for predicting no change", "least_change_taken_as_resolved": "0.45 eV"}}}, "warnings": ["Nothing tests how far the two crystals would react in time, or whether this interface could be grown. Other faces, endings or oxygen contents can give very different values."], "caution": "Some of these results are doubtful; see the notes after them.", "substrate": {"formula": "NbTe2", "space_group": "C2/m", "lattice_lengths_A": [14.805, 3.678, 9.427], "face": "(20-1)", "cells_in_the_ending": 1, "outer_planes_before_relaxing": "Te₂, Te at 0.6 Å, Nb₃ at 2.0 Å", "on_the_relaxed_bare_face": "each element's outermost atom lies at a depth of 0.0 Å for Te and 1.9 Å for Nb", "bare_work_function_eV": 5.07}, "film": {"formula": "LiTl", "space_group": "Pm-3m", "lattice_lengths_A": [3.43, 3.43, 3.43], "face": "(110)", "cells_in_the_ending": 1, "outer_planes_before_relaxing": "LiTl, LiTl at 2.4 Å", "on_the_relaxed_bare_face": "each element's outermost atom lies at a depth of 0.0 Å for Li and 0.1 Å for Tl", "note": "The lattice lengths are the unstrained crystal's, and the bare levels the strained film's.", "bare_work_function_eV": 3.8}, "fit": "9 cells of LiTl(110) on 4 of NbTe₂(20-1), with [001] along [1-12], in 143.2 Å² and 162 atoms; the film is strained by +0.3% and −4.7% in the plane and +1.6% along its normal", "values": {"work_of_separation_J_per_m2": 0.83, "shortest_distance_across_A": 2.71, "contact_potential_eV": -1.26}, "standard_errors": {}, "definitions": {"work_of_separation_J_per_m2": "The energy to part the interface into two relaxed slabs, with the film still strained.", "shortest_distance_across_A": "The shortest distance between an atom of the substrate and one of the film.", "contact_potential_eV": "The film's work function less the substrate's, on the bare faces that join."}, "search": ["the learned potential PET-MAD, with D3's dispersion, relaxed 32 placings, and has a work of separation of 0.94 J/m² for this one", "NbTe₂ ends, before relaxing and in one cell of its face, in Te₂, Te at 0.6 Å, Nb₃ at 2.0 Å", "LiTl ends, before relaxing and in one cell of its face, in LiTl, LiTl at 2.4 Å"], "other_endings": [], "bonding": "shortest distance across 2.71 Å (Li–Te, the film's atom first); contacts within 1.17 times their covalent radii and 0.7 Å of both atoms' shortest: Li–Te 12.6 per nm² at 2.71–3.11 Å, Tl–Te 1.4 per nm² at 3.24–3.27 Å, Li–Nb 0.7 per nm² at 3.28 Å", "structure": {"cell_A": [[-1.839, 9.736, 0.0], [-14.713, 0.0, 0.0], [0.0, 0.0, 38.4]], "symbols": "Te Te Te Nb Nb Nb Te Te Te Te Te Te Nb Nb Nb Te Te Te Te Te Te Nb Nb Nb Te Te Te Te Te Te Nb Nb Nb Te Te Te Te Te Te Nb Nb Nb Te Te Te Te Te Te Nb Nb Nb Te Te Te Te Te Te Nb Nb Nb Te Te Te Te Te Te Nb Nb Nb Te Te Te Li Tl Li Tl Li Tl Li Tl Li Tl Li Tl Li Tl Li Tl Li Tl Li Tl Li Tl Li Tl Li Tl Li Tl Li Tl Li Tl Li Tl Li Tl Li Tl Li Tl Li Tl Li Tl Li Tl Li Tl Li Tl Li Tl Li Tl Li Tl Li Tl Li Tl Li Tl Li Tl Li Tl Li Tl Li Tl Li Tl Li Tl Li Tl Li Tl Li Tl Li Tl Li Tl Li Tl Li Tl Li Tl", "substrate_atoms": 72, "positions_from_the_learned_potential_A": [[-7.36, 8.59, 7.54], [-9.2, 5.5, 7.57], [-7.36, 2.14, 8.06], [-9.19, 9.27, 9.45], [-7.36, 6.5, 9.5], [-9.2, 3.72, 9.57], [-9.2, 1.11, 10.93], [-9.2, 7.47, 11.42], [-7.36, 4.41, 11.47], [-7.35, 2.12, 14.34], [-7.35, 8.84, 14.41], [-9.21, 5.35, 14.72], [-9.31, 2.76, 16.17], [-12.76, 9.73, 16.23], [-7.48, 6.93, 16.25], [-7.4, 4.33, 17.61], [-9.22, 1.03, 18.23], [-9.2, 7.69, 18.21], [-3.68, 8.59, 7.54], [-5.52, 5.5, 7.57], [-3.68, 2.14, 8.06], [-5.52, 9.27, 9.45], [-3.68, 6.5, 9.5], [-5.52, 3.72, 9.57], [-5.52, 1.11, 10.93], [-5.52, 7.47, 11.42], [-3.68, 4.41, 11.47], [-3.66, 2.06, 14.22], [-3.65, 8.77, 14.27], [-5.49, 5.42, 14.81], [-5.4, 2.8, 16.18], [-7.54, 0.02, 16.26], [-3.5, 6.98, 16.24], [-3.66, 4.44, 17.65], [-5.49, 0.95, 18.11], [-5.45, 7.6, 18.04], [-14.71, 8.59, 7.54], [-1.84, 5.5, 7.57], [-14.72, 2.14, 8.06], [-1.84, 9.27, 9.45], [-14.72, 6.5, 9.5], [-1.84, 3.72, 9.57], [-1.84, 1.11, 10.93], [-1.84, 7.47, 11.42], [-14.72, 4.41, 11.47], [-14.72, 2.09, 14.3], [-14.73, 8.78, 14.37], [-1.8, 5.36, 14.73], [-1.89, 2.78, 16.18], [-3.46, 0.07, 16.28], [-14.79, 6.95, 16.29], [-14.66, 4.34, 17.61], [-1.79, 1.07, 18.29], [-1.82, 7.66, 18.27], [-11.04, 8.59, 7.54], [-12.88, 5.5, 7.57], [-11.04, 2.14, 8.06], [-12.87, 9.27, 9.45], [-11.04, 6.5, 9.5], [-12.88, 3.72, 9.57], [-12.88, 1.11, 10.93], [-12.88, 7.47, 11.42], [-11.04, 4.41, 11.47], [-11.02, 2.02, 14.18], [-11.03, 8.73, 14.26], [-12.85, 5.42, 14.8], [-12.78, 2.79, 16.12], [-0.1, 0.02, 16.27], [-10.94, 6.95, 16.26], [-11.03, 4.36, 17.7], [-12.85, 1.0, 18.07], [-12.86, 7.6, 18.15], [-6.88, 6.61, 30.86], [-4.83, 8.76, 30.77], [-4.51, 7.15, 28.26], [-7.17, 8.23, 28.44], [-6.86, 6.61, 25.91], [-4.81, 8.78, 25.91], [-4.53, 7.1, 23.57], [-7.17, 8.21, 23.37], [-7.15, 6.27, 19.66], [-4.96, 8.66, 21.11], [-2.18, 7.69, 30.86], [-13.0, 0.11, 30.77], [-14.53, 8.23, 28.26], [-2.47, 9.31, 28.44], [-2.16, 7.69, 25.91], [-12.99, 0.12, 25.91], [-14.57, 8.19, 23.56], [-2.5, 9.31, 23.47], [-2.2, 7.73, 20.98], [-12.97, 0.06, 21.19], [-12.19, 8.77, 30.86], [-8.3, 1.19, 30.77], [-9.83, 9.32, 28.26], [-10.64, 0.66, 28.44], [-12.17, 8.78, 25.91], [-8.29, 1.2, 25.91], [-9.86, 9.35, 23.56], [-10.66, 0.71, 23.25], [-12.09, 8.97, 20.52], [-8.18, 1.46, 21.23], [-5.65, 0.12, 30.86], [-3.6, 2.27, 30.77], [-3.29, 0.66, 28.26], [-5.94, 1.74, 28.44], [-5.63, 0.12, 25.91], [-3.59, 2.29, 25.91], [-3.27, 0.67, 23.57], [-5.93, 1.76, 23.48], [-5.73, 0.13, 20.75], [-3.78, 2.27, 21.23], [-0.95, 1.2, 30.86], [-13.62, 3.35, 30.77], [-13.3, 1.74, 28.26], [-1.24, 2.82, 28.44], [-0.93, 1.2, 25.91], [-13.6, 3.37, 25.91], [-13.38, 1.79, 23.56], [-1.3, 2.93, 23.16], [-1.03, 1.03, 20.94], [-13.74, 3.31, 20.86], [-10.96, 2.28, 30.86], [-8.92, 4.44, 30.77], [-8.6, 2.82, 28.26], [-11.25, 3.91, 28.44], [-10.94, 2.29, 25.91], [-8.9, 4.45, 25.91], [-8.66, 2.91, 23.62], [-11.34, 3.9, 23.02], [-11.03, 2.5, 19.93], [-8.98, 4.45, 20.91], [-6.26, 3.36, 30.86], [-4.22, 5.52, 30.77], [-3.9, 3.91, 28.26], [-6.55, 4.99, 28.44], [-6.24, 3.37, 25.91], [-4.2, 5.53, 25.91], [-3.96, 3.95, 23.64], [-6.57, 4.97, 22.92], [-5.65, 3.41, 19.43], [-4.05, 5.49, 21.0], [-1.56, 4.44, 30.86], [-14.23, 6.6, 30.77], [-13.91, 4.99, 28.26], [-1.85, 6.07, 28.44], [-1.54, 4.45, 25.91], [-14.21, 6.61, 25.91], [-13.94, 4.94, 23.61], [-1.88, 6.04, 23.41], [-1.8, 3.71, 19.54], [-14.36, 6.4, 21.05], [-11.58, 5.52, 30.86], [-9.53, 7.68, 30.77], [-9.21, 6.07, 28.26], [-11.87, 7.15, 28.44], [-11.56, 5.53, 25.91], [-9.51, 7.69, 25.91], [-9.24, 5.98, 23.62], [-11.96, 7.12, 23.27], [-11.57, 5.7, 20.08], [-9.52, 7.64, 21.33]], "relaxed_positions_A": [[-7.36, 8.59, 7.54], [-9.2, 5.5, 7.57], [-7.36, 2.14, 8.06], [-9.19, 9.27, 9.45], [-7.36, 6.5, 9.5], [-9.2, 3.72, 9.57], [-9.2, 1.11, 10.93], [-9.2, 7.47, 11.42], [-7.36, 4.41, 11.47], [-7.36, 1.95, 14.28], [-7.35, 8.72, 14.45], [-9.19, 5.26, 14.76], [-9.21, 2.66, 16.18], [-12.64, 9.6, 16.25], [-7.37, 6.84, 16.29], [-7.4, 4.25, 17.68], [-9.21, 0.95, 18.3], [-9.24, 7.56, 18.19], [-3.68, 8.59, 7.54], [-5.52, 5.5, 7.57], [-3.68, 2.14, 8.06], [-5.52, 9.27, 9.45], [-3.68, 6.5, 9.5], [-5.52, 3.72, 9.57], [-5.52, 1.11, 10.93], [-5.52, 7.47, 11.42], [-3.68, 4.41, 11.47], [-3.65, 1.96, 14.27], [-3.68, 8.62, 14.23], [-5.51, 5.29, 14.77], [-5.48, 2.69, 16.17], [-7.6, -0.11, 16.26], [-3.66, 6.89, 16.27], [-3.68, 4.33, 17.64], [-5.52, 0.81, 18.09], [-5.47, 7.56, 18.21], [-14.71, 8.59, 7.54], [-1.84, 5.5, 7.57], [-14.72, 2.14, 8.06], [-1.84, 9.27, 9.45], [-14.72, 6.5, 9.5], [-1.84, 3.72, 9.57], [-1.84, 1.11, 10.93], [-1.84, 7.47, 11.42], [-14.72, 4.41, 11.47], [-14.75, 1.94, 14.25], [-14.73, 8.71, 14.44], [-1.82, 5.28, 14.79], [-1.83, 2.69, 16.2], [-3.43, -0.07, 16.3], [-14.7, 6.85, 16.31], [-14.65, 4.27, 17.68], [-1.81, 0.99, 18.35], [-1.85, 7.54, 18.24], [-11.04, 8.59, 7.54], [-12.88, 5.5, 7.57], [-11.04, 2.14, 8.06], [-12.87, 9.27, 9.45], [-11.04, 6.5, 9.5], [-12.88, 3.72, 9.57], [-12.88, 1.11, 10.93], [-12.88, 7.47, 11.42], [-11.04, 4.41, 11.47], [-11.01, 1.93, 14.24], [-11.02, 8.59, 14.22], [-12.89, 5.29, 14.75], [-12.89, 2.68, 16.11], [-0.24, -0.1, 16.28], [-11.06, 6.85, 16.27], [-11.06, 4.26, 17.65], [-12.87, 0.85, 18.03], [-12.86, 7.55, 18.25], [-6.88, 6.56, 31.13], [-4.83, 8.72, 31.03], [-4.52, 7.11, 28.52], [-7.17, 8.19, 28.7], [-6.86, 6.57, 26.17], [-4.82, 8.73, 26.17], [-4.57, 6.97, 23.79], [-7.17, 8.18, 23.62], [-7.25, 6.13, 19.73], [-4.91, 8.58, 21.38], [-2.18, 7.64, 31.13], [-13.01, 0.07, 31.03], [-14.53, 8.19, 28.52], [-2.47, 9.27, 28.7], [-2.16, 7.65, 26.17], [-12.99, 0.08, 26.17], [-14.51, 8.19, 23.73], [-2.5, 9.27, 23.68], [-2.12, 7.66, 21.02], [-12.93, 0.13, 21.29], [-12.19, 8.73, 31.13], [-8.31, 1.15, 31.03], [-9.83, 9.27, 28.52], [-10.64, 0.62, 28.7], [-12.17, 8.73, 26.17], [-8.29, 1.16, 26.17], [-9.86, 9.3, 23.69], [-10.63, 0.67, 23.49], [-12.04, 8.87, 20.72], [-8.18, 1.52, 21.35], [-5.65, 0.07, 31.13], [-3.61, 2.23, 31.03], [-3.29, 0.62, 28.52], [-5.94, 1.7, 28.7], [-5.63, 0.08, 26.17], [-3.59, 2.24, 26.17], [-3.24, 0.67, 23.79], [-5.93, 1.68, 23.73], [-5.7, 0.09, 20.85], [-3.8, 2.21, 21.4], [-0.95, 1.15, 31.13], [-13.62, 3.31, 31.03], [-13.3, 1.7, 28.52], [-1.24, 2.78, 28.7], [-0.93, 1.16, 26.17], [-13.6, 3.32, 26.17], [-13.38, 1.76, 23.77], [-1.31, 2.94, 23.24], [-1.02, 1.02, 21.03], [-13.62, 3.3, 21.07], [-10.97, 2.24, 31.13], [-8.92, 4.39, 31.03], [-8.6, 2.78, 28.52], [-11.26, 3.86, 28.7], [-10.95, 2.24, 26.17], [-8.9, 4.41, 26.17], [-8.61, 2.89, 23.86], [-11.31, 3.84, 23.4], [-11.01, 2.54, 19.86], [-9.09, 4.44, 21.2], [-6.27, 3.32, 31.13], [-4.22, 5.48, 31.03], [-3.9, 3.86, 28.52], [-6.56, 4.94, 28.7], [-6.25, 3.32, 26.17], [-4.2, 5.49, 26.17], [-3.95, 3.9, 23.88], [-6.54, 4.88, 22.99], [-5.56, 3.26, 19.4], [-3.97, 5.38, 21.19], [-1.57, 4.4, 31.13], [-14.23, 6.56, 31.03], [-13.92, 4.95, 28.52], [-1.86, 6.03, 28.7], [-1.55, 4.41, 26.17], [-14.22, 6.57, 26.17], [-13.94, 4.87, 23.85], [-1.84, 6.08, 23.67], [-1.82, 3.62, 19.52], [-14.24, 6.37, 21.31], [-11.58, 5.48, 31.13], [-9.53, 7.64, 31.03], [-9.22, 6.03, 28.52], [-11.87, 7.11, 28.7], [-11.56, 5.49, 26.17], [-9.52, 7.65, 26.17], [-9.16, 5.94, 23.86], [-11.89, 7.05, 23.53], [-11.56, 5.56, 20.07], [-9.48, 7.57, 21.43]], "largest_force_eV_per_A": 0.062}, "notes_on_the_results": {"warnings": ["The joined cell has rearranged, moving an atom of Li in LiTl by 2.0 Å, and another search could end elsewhere.", "The crystals have begun to react or mix, and the values include that. These atoms have lost at least half of their shortest bonds to their own crystal, and are bonded to the other: 2 Li of LiTl (from Tl to Te)."]}, "run_times": ["structure search with the learned potential PET-MAD and D3 (162 atoms): 179 s on 16 vCPUs (AMD EPYC).", "r²SCAN+rVV10 relaxation of a slab in our DFT code, 3 runs (72 to 162 atoms): 180 to 2,259 s each on 16 vCPUs (Intel Xeon).", "r²SCAN+rVV10 single point of a slab in our DFT code, 3 runs (72 to 162 atoms): 64 to 471 s each on 16 vCPUs (Intel Xeon)."]}